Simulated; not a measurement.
{"formula": "ZrNb3O6", "space_group": "R-3", "property": "Seebeck coefficient against doping and temperature", "of": {"carriers": "holes"}, "method": {"name": "Boltzmann equation at a constant relaxation time, on r²SCAN's bands with spin–orbit coupling", "program": "The DFT code and BoltzTraP2 26.3.1"}, "notes": ["BoltzTraP2 interpolated the bands from 67 k-points that symmetry leaves distinct, and misses further points near the edges by about 1 meV.", "Each mass is that of one parabolic band with as many holes and the same conductivity or Seebeck coefficient. Those are of the holes alone, and count the undoped crystal's own among them.", "The values without an axis are for grains of all orientations side by side.", "While one sign of carrier conducts, the coefficient depends on how the relaxation time changes with energy, and not on its length. The second set of values has scattering in proportion to the density of states, which in doped crystals missed measurements by more, nearly always falling short, and sometimes had the wrong sign.", "The highest power factor is sought among the dopings of 10¹⁷ to 10²¹ per cm³ that give the coefficient the carriers' own sign, and leave the Fermi level within 0.5 eV of the gap.", "Doping only moves the Fermi level in the static crystal's bands, which is crude at 10²¹ per cm³. Phonon drag and polarons are left out, and whether the crystal can be so doped or so heated isn't calculated.", "The remaining notes are on the crystal's structure and ground state.", "The gap in r²SCAN is typically 20 to 30% too narrow, by our tests."], "caution": "Some of these results are doubtful; see the notes after them.", "structure": {"cell": {"a": 8.179, "c": 14.559}, "sites": [["Zr", "6c", 0, 0, 0.2232], ["Nb", "18f", 0.0217, 0.2094, 0.4224], ["O", "18f", 0.0219, 0.2042, 0.6722], ["O", "18f", 0.0799, 0.503, 0.8302]], "relaxed_in": "r²SCAN", "starting_structure": "a guess, made by putting other elements into another crystal's structure, and relaxing or resizing it with learned potentials"}, "values": {"net_doping_per_cm3": [1e+18, 1e+19, 1e+20, 1e+21], "seebeck_coefficient_microvolt_per_K": {"300 K": [623, 425, 231, 71], "600 K": [699, 500, 303, 115], "900 K": [566, 537, 341, 146]}, "seebeck_coefficient_with_scattering_by_density_of_states_microvolt_per_K": {"300 K": [576, 378, 188, 26], "600 K": [649, 451, 254, 63], "900 K": [607, 491, 294, 98]}, "seebeck_coefficient_by_axis_microvolt_per_K": {"a": {"300 K": [621, 423, 230, 75], "600 K": [701, 502, 306, 118], "900 K": [596, 538, 343, 147]}, "c": {"300 K": [630, 432, 236, 53], "600 K": [689, 491, 293, 97], "900 K": [433, 528, 335, 142]}}, "conductivity_over_relaxation_time_1e18_per_ohm_m_s": {"300 K": [0.011, 0.11, 1.1, 9.2], "600 K": [0.0088, 0.088, 0.87, 7.2], "900 K": [0.0088, 0.066, 0.64, 5.3]}, "conductivity_over_relaxation_time_by_axis_1e18_per_ohm_m_s": {"a": {"300 K": [0.013, 0.13, 1.3, 11], "600 K": [0.011, 0.11, 1.1, 9.0], "900 K": [0.011, 0.082, 0.81, 6.8]}, "c": {"300 K": [0.0056, 0.056, 0.57, 4.9], "600 K": [0.0046, 0.046, 0.45, 3.5], "900 K": [0.0048, 0.033, 0.32, 2.5]}}, "undoped_seebeck_coefficient_microvolt_per_K": {"600 K": 299, "900 K": 191}, "undoped_seebeck_coefficient_with_scattering_by_density_of_states_microvolt_per_K": {"600 K": 745, "900 K": 431}, "undoped_seebeck_coefficient_by_axis_microvolt_per_K": {"a": {"600 K": 413, "900 K": 273}, "c": {"600 K": -82, "900 K": -87}}, "undoped_conductivity_over_relaxation_time_1e18_per_ohm_m_s": {"600 K": 8e-05, "900 K": 0.0054}, "undoped_conductivity_over_relaxation_time_by_axis_1e18_per_ohm_m_s": {"a": {"600 K": 9.3e-05, "900 K": 0.0062}, "c": {"600 K": 5.5e-05, "900 K": 0.0037}}, "undoped_carriers_of_each_sign_per_cm3": {"600 K": 5800000000000000.0, "900 K": 5.1e+17}, "fermi_level_below_the_valence_band_top_eV": {"300 K": [-0.12, -0.06, 0.0, 0.12], "600 K": [-0.31, -0.19, -0.06, 0.09], "900 K": [-0.5, -0.34, -0.16, 0.05]}, "conductivity_mass_in_electron_masses": {"300 K": [2.6, 2.6, 2.7, 3.0], "600 K": [3.2, 3.2, 3.2, 3.9], "900 K": [4.3, 4.3, 4.4, 5.3]}, "seebeck_mass_in_electron_masses": {"300 K": [2.7, 2.7, 2.7, 2.4], "600 K": [2.5, 2.5, 2.4, 2.1], "900 K": [2.2, 2.2, 2.2, 2.0]}, "highest_power_factor_over_relaxation_time_1e10_W_per_m_K2_s": {"300 K": 6.7, "600 K": 12, "900 K": 12}, "doping_at_that_power_factor_per_cm3": {"300 K": 3e+20, "600 K": 4e+20, "900 K": 6e+20}, "seebeck_coefficient_at_that_power_factor_microvolt_per_K": {"300 K": 148, "600 K": 179, "900 K": 191}, "gap_of_these_bands_eV": 1.22}, "ground_state": {"method": "r²SCAN", "program": "dft", "energy_above_hull_meV_per_atom": 0, "magnetic_order": "none"}, "notes_on_the_results": {"notes": ["The undoped crystal's own electrons and holes change the coefficient by 10 μV/K or more up to 10¹⁸ per cm³ at 900 K, and the second set's often at heavier doping and lower temperature too. Those values hang on the gap, and on giving electrons and holes the same relaxation time. r²SCAN usually makes a gap too narrow. HSE06 gives these bands a gap of 1.93 eV.", "The bands have a gap of 1.22 eV, against a gap of 1.22 eV without spin–orbit coupling.", "Within 0.3 eV of their top, the valence bands have maxima at Γ (one valley).", "The undoped values hang on the gap, and the coefficient above all on the assumption that electrons and holes have the same relaxation time. At 600 K they hold only for a perfect crystal, since a real one's defects can outnumber so few carriers. At 600 K the coefficient can be tens of μV/K off, since the sums count no state over 18 kT from the Fermi level. At 300 K the gap is too wide for the sums to give them."], "on_the_method": {"known_error": "In our only tests with gaps over 1 eV in r²SCAN, on three oxides and TiCoSb, whose gaps reach 2.2 eV, it fell short of all 14 measured coefficients, typically by a third."}}, "run_times": {"this_property": ["r²SCAN+SOC single point with band energies, 2 runs (20 atoms, 50 k-points): 25 s (bands at 30 k-points) and 33 s (bands at 77 k-points) on 16 vCPUs (AMD EPYC).", "BoltzTraP2, band interpolation and Boltzmann transport (20 atoms, 12 bands, 67 irreducible k-points): 3 s on 4 vCPUs (AMD EPYC).", "BoltzTraP2, band interpolation and search for valleys (20 atoms, 12 bands, 67 irreducible k-points): 2 s on 4 vCPUs (AMD EPYC).", "Together these used 16 vCPU-minutes."]}}